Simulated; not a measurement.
{"formula": "Cu8Ge3", "space_group": "C2/m", "property": "optical response and colour of a metal", "method": {"name": "r²SCAN", "program": "dft", "known_error": "In our tests on 21 metals, its reflectance near 633 nm missed the measured one by 4 percentage points in the median, but by 19 to 28 in copper, TiN and AuAl₂, and in an earlier test by 38 in VN."}, "notes": ["The spectrum is that of independent particles, without local fields or spin–orbit coupling. The free electrons' damping isn't calculated, but taken as 0.1 eV. The transitions between bands are smeared by 0.1 eV, and their lifetimes, which would smooth peaks and dips, are left out.", "A reflectance is a flat surface's at normal incidence, and the colour is that of its mirror reflection in daylight. They and ε are means over polarisations. The film is free-standing and has that mean ε, and the sunlight is AM1.5G. The sphere is far smaller than the wavelength, and a value for a range is a mean over photon energy.", "r²SCAN puts the filled d bands of Cu too high, so any transitions from them begin too low, in a true metal by some tenths of an eV.", "The lowest plasmon is taken as the first energy at which ε₁ rises through zero with an ε₂ under 2, or under 5 if that zero is sharp. The strongest peak of energy loss can lie far higher. Over 8 eV ε₁ often grazes zero, so the plasmon can be many eV wide, and another zero could have counted. Its energy hasn't been tested against measurement."], "structure": {"cell": {"a": 8.15, "b": 3.669, "c": 9.516, "beta": 103.62}, "sites": [["Cu", "4i", 0.1742, 0, 0.2702], ["Cu", "4i", 0.2762, 0, 0.9112], ["Cu", "4i", 0.365, 0, 0.5466], ["Cu", "4i", 0.4511, 0, 0.1804], ["Ge", "2a", 0, 0, 0], ["Ge", "4i", 0.103, 0, 0.6457]], "relaxed_in": "r²SCAN", "starting_structure": "a calculated one from the Alexandria database"}, "values": {"unscreened_plasma_energy_of_free_electrons_eV": 6.52, "least_unscreened_plasma_energy_over_polarisations_eV": 5.61, "polarisation_of_plasmon_and_onset": "in the direction in which the crystal conducts best", "lowest_plasmon_eV": 17.4, "interband_onset_eV": null, "reflectance_percent": {"450 nm": 57, "550 nm": 67, "633 nm": 74, "650 nm": 75}, "permittivity_at_633_nm": {"ε1": -16, "ε2": 13}, "interband_ε2": {"0.5 eV": 142, "0.75 eV": 79, "1 eV": 39, "1.25 eV": 25, "1.5 eV": 18, "2 eV": 12, "3 eV": 9.8, "5 eV": 8.4}, "plasmonic_quality_−ε1/ε2_at_633_nm": 1.2, "colour_CIELAB": {"L*": 86, "a*": 2, "b*": 9, "C*": 9}, "sunlight_absorbed_by_an_opaque_piece_percent": 24, "daylight_through_a_10_nm_film_percent": 31, "width_of_hyperbolic_range_eV": 0.0, "absorption_of_a_small_sphere_in_water_um2_per_um3": {"400 to 700 nm": 20, "700 to 1350 nm": 2.5}, "mean_interband_ε2_from_800_to_2500_nm": 53}, "ground_state": {"method": "r²SCAN", "program": "dft", "energy_above_hull_meV_per_atom": 62, "magnetic_order": "none"}, "notes_on_the_results": {"notes": ["The free electrons' plasma energy is 6.52 eV (7.0 at 28° from c, 6.8 along b and 5.6 at 14° from a). The plasmon is given for light polarised in the direction in which the crystal conducts best. With the transitions between bands, the lowest plasmon lies at 17.40 eV, where that polarisation's ε₁ rises through zero and ε₂, with the free electrons' part, is 0.63.", "For light polarised in the direction in which the crystal conducts best, the ε₂ of the transitions between bands is already over 1 at 0.3 eV, the lowest energy that is looked at, so no onset is given. A clear window, in which it stays under 1 just above the plasmon, is looked for only where the plasmon lies under 5 eV.", "At 633 nm, by axis, ε is −20 + 13i at 39° from c, −15 + 14i along b and −12 + 14i at 26° from a. Depending on the polarisation, the reflectance runs from 69 to 80%, a contrast of 11 points.", "The absorption of a small sphere of it in water has no strong, clear peak between 0.5 and 5 eV, but rises to 61 μm² per μm³ by 5 eV. The sphere's plasmon needs ε₁ near −3.5 and a small ε₂."]}, "run_times": {"this_property": ["r²SCAN single point with independent-particle optics (11 atoms, 480 k-points, 45 empty bands): 24 min on 16 vCPUs (AMD EPYC)."]}}